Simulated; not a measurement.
{"formula": "Na2PbNpI8", "space_group": "P2/m", "property": "altermagnetism and spin splitting", "method": {"name": "r²SCAN+U (U = 1 eV on Np)", "program": "dft", "known_error": "Its classing of a given order agreed with a second analysis for all 137 antiferromagnets in our tests, so it is as sure as the calculated order and structure."}, "notes": ["These values belong to the calculated collinear order, which may well not be the real one, and another order would have others.", "In the calculated order, spins are opposed in all of the Np–Np pairs at 7.22 Å and in none at 7.69 Å. The real crystal's pattern can be another.", "The values leave out spin–orbit coupling.", "The remaining notes are on the crystal's structure and ground state.", "The moments on neptunium are the spins alone, without the orbital moment, which opposes the spin and is usually as large or larger. The real moments on neptunium, and their order, may be quite different, or they may vanish.", "r²SCAN+U can choose the wrong magnetic order, or give one to a crystal that really has none."], "caution": "The crystal's structure or ground state is in some doubt; see the notes after the results.", "structure": {"cell": {"a": 7.223, "b": 9.348, "c": 7.692, "beta": 92.76}, "sites": [["Na", "2i", 0, 0.2419, 0], ["Pb", "1g", 0.5, 0, 0.5], ["Np", "1h", 0.5, 0.5, 0.5], ["I", "2m", 0.2406, 0, 0.1592], ["I", "2n", 0.2516, 0.5, 0.1747], ["I", "4o", 0.2644, 0.2692, 0.6524]], "relaxed_in": "r²SCAN+U (U = 1 eV on Np)", "starting_structure": "a calculated one from the Alexandria database"}, "values": {"is_altermagnet": false, "largest_spin_moment_within_a_sphere_μB": 3.2}, "ground_state": {"method": "r²SCAN+U", "program": "dft", "energy_above_hull_meV_per_atom": 55, "magnetic_order": "antiferromagnetic", "kind_of_order_is_decided_in_this_method": false}, "notes_on_the_results": {"notes": ["It isn't an altermagnet, since a translation takes one spin's atoms to the other's, which makes the two spins' bands the same at every k-point. None of the orders that were searched is one.", "The remaining notes are on the crystal's structure and ground state.", "The magnetic order is undecided, since the lowest states are too close to rank with confidence. The spins lie 7.2 Å or more apart and hardly couple, so they would be paramagnetic at all but the lowest temperatures.", "The gap depends on the order: in r²SCAN+U and on the same k-points, another state, with a net moment of 3.0 μB per formula unit, has a gap that is 0.05 eV narrower.", "The ground state's band edges weren't searched for again with spin–orbit coupling, so its gap with that may be too wide."]}}